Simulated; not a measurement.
{"formula": "KYBeF6", "space_group": "P2_1/m", "property": "band gap", "method": {"name": "HSE06, without phonons or spin–orbit coupling, but for the values that name the coupling", "program": "dft"}, "notes": ["Coordinates of k are in the reciprocal axes of the conventional cell."], "structure": {"cell": {"a": 6.309, "b": 5.821, "c": 6.959, "beta": 112.8}, "sites": [["K", "2e", 0.0693, 0.25, 0.2073], ["Y", "2e", 0.3862, 0.25, 0.8203], ["Be", "2e", 0.7661, 0.25, 0.535], ["F", "2e", 0.5486, 0.25, 0.5815], ["F", "2e", 0.9845, 0.25, 0.7409], ["F", "4f", 0.2279, 0.5365, 0.5962], ["F", "4f", 0.319, 0.5019, 0.038]], "relaxed_in": "r²SCAN", "starting_structure": "a calculated one from the Materials Project"}, "values": {"band_gap_eV": 9.84, "gap_type": "indirect", "valence_top_at": "zone-boundary point k = (0.5, 0, −0.5)", "conduction_bottom_at": "Γ", "least_direct_gap_eV": 9.98, "least_direct_gap_at": "Γ", "band_gap_with_spin_orbit_eV": 9.84}, "ground_state": {"method": "r²SCAN", "program": "dft", "energy_above_hull_meV_per_atom": 0, "band_gap_eV": 8.4, "magnetic_order": "none"}, "notes_on_the_results": {"notes": ["Spin–orbit coupling doesn't change the gap in r²SCAN on this structure, and so is taken not to change HSE06's."], "on_the_method": {"known_error": "In our tests on 19 halides to which it gave over 6 eV, HSE06 was 2 eV narrower than the measured gap on average."}}, "run_times": {"this_property": ["HSE06 single point with band energies (18 atoms, 24 k-points, bands at 4 k-points): 10 s on 16 vCPUs (AMD EPYC).", "r²SCAN+SOC single point with band energies (18 atoms, 36 k-points, with a search for the band edges over many further k-points): 16 s on 16 vCPUs (Intel Xeon).", "Together these used 6.9 vCPU-minutes.", "Of these, the runs added for a study of the band edges with spin–orbit coupling (methods run: r²SCAN+SOC) used 4.3 vCPU-minutes.", "A calculation may also rest on runs that weren't added for it."]}}